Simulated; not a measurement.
{"formula": "IrPt4Zn5", "space_group": "P4/mmm", "property": "Bader charges", "method": {"name": "r²SCAN, with Bader's analysis of the density", "program": "our DFT code", "known_error": "In our tests on over 100 crystals, our DFT code's and VASP's mean charges of an element differed by 0.01 e in the median, and by about 0.3 e at most, in perchlorates, where our DFT code's match a calculation with all the electrons."}, "notes": ["A Bader charge is not an oxidation state: in a salt it's usually smaller, and in an alloy it also counts how the atoms share the space.", "Our own script averages the atoms' charges, and gives any maximum of the density on a bond between two like atoms of a non-metal or metalloid to those atoms.", "Electrons between the atoms, as in an electride, count as an atom's unless the density has a maximum there.", "The values leave out spin–orbit coupling."], "values": {"mean_charges_e": {"Ir": -0.65, "Pt": -0.66, "Zn": 0.66}, "mean_basin_volumes_Å3": {"Ir": 17.8, "Pt": 18.2, "Zn": 10.0}}, "structure": {"cell": {"a": 2.861, "c": 17.165}, "sites": [["Ir", "1a", 0, 0, 0], ["Pt", "2g", 0, 0, 0.198], ["Pt", "2g", 0, 0, 0.3993], ["Zn", "1d", 0.5, 0.5, 0.5], ["Zn", "2h", 0.5, 0.5, 0.0968], ["Zn", "2h", 0.5, 0.5, 0.298]], "relaxed_in": "r²SCAN", "starting_structure": "a calculated one from the Alexandria database"}, "ground_state": {"method": "r²SCAN", "program": "our DFT code", "energy_above_hull_meV_per_atom": 22, "magnetic_order": "none"}, "run_times": {"this_property": ["Our DFT code, r²SCAN single point with Bader charges (10 atoms, 576 k-points): 25 s on 4 vCPUs (AMD EPYC)."]}}